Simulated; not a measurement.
{"formula": "Ba3SrSb2O9", "space_group": "P-1", "property": "spin–orbit splittings at the band edges", "method": {"name": "r²SCAN with spin–orbit coupling", "program": "dft", "known_error": "In our tests on 11 semiconductors with no atom heavier than tellurium, r²SCAN's split-off energies were typically 5% under the measured ones (in Carrier and Wei, arXiv:cond-mat/0403409), while its gaps are usually too narrow, and its spin splittings have had only one test against measurement (Sakano et al., arXiv:1205.3005)."}, "notes": ["The bands, and so the gap, were made self-consistent with spin–orbit coupling, with no atom moved.", "The crystal has an inversion, which with time reversal keeps every level twofold, so no band's spins are split.", "Coordinates of k are in the reciprocal axes of the conventional cell.", "The remaining notes are on the crystal's structure and ground state.", "The gap in r²SCAN is typically 20 to 30% too narrow, by our tests."], "structure": {"cell": {"a": 6.114, "b": 6.118, "c": 15.173, "alpha": 90.17, "beta": 91.99, "gamma": 119.79}, "sites": [["Ba", "2i", 0.0115, 1.005, 0.2498], ["Ba", "2i", 0.3087, 0.6465, 0.9067], ["Ba", "2i", 0.3567, 0.6781, 0.5976], ["Sr", "1a", 0, 0, 0], ["Sr", "1b", 0, 0, 0.5], ["Sb", "2i", 0.3087, 0.6493, 0.344], ["Sb", "2i", 0.3591, 0.6874, 0.1562], ["O", "2i", 0.0542, 0.5641, 0.2346], ["O", "2i", 0.0815, 0.327, 0.3939], ["O", "2i", 0.1761, 0.8421, 0.3981], ["O", "2i", 0.1774, 0.3999, 0.0767], ["O", "2i", 0.2756, 0.908, 0.0906], ["O", "2i", 0.3131, 0.1996, 0.891], ["O", "2i", 0.4151, 0.2602, 0.5713], ["O", "2i", 0.4378, 0.486, 0.2544], ["O", "2i", 0.5151, 0.9468, 0.2612]], "relaxed_in": "r²SCAN", "starting_structure": "a measured one from the Crystallography Open Database"}, "values": {"r²SCAN_gap_without_the_coupling_eV": 4.14, "r²SCAN_gap_with_the_coupling_eV": 4.14, "valence_top_at": "zone-boundary point k = (0.5, 0, −0.5)", "conduction_bottom_at": "Γ", "valence_spin_splitting_meV": 0, "valence_spin_splitting_coefficient_α_eV_Å": 0, "conduction_spin_splitting_meV": 0, "conduction_spin_splitting_coefficient_α_eV_Å": 0}, "ground_state": {"method": "r²SCAN", "program": "dft", "energy_above_hull_meV_per_atom": 0, "magnetic_order": "none"}, "notes_on_the_results": {"notes": ["Without the coupling, neither edge is a threefold level that lies clear of the other bands, so no split-off energy is given."]}, "run_times": {"this_property": ["r²SCAN+SOC single point with band energies (30 atoms, 24 k-points, with a search for the band edges over many further k-points): 40 s on 16 vCPUs (AMD EPYC)."]}}